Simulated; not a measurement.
{"property": "capture of carriers at a defect's level", "host": "α-Al₂O₃", "formula": "Al2O3", "space_group": "R-3c", "defect": "C on a site of Al next to an interstitial O", "symbol": "C_Al–O_i", "level": "(-2/-3)", "method": "Every value is calculated by DFT, and not measured, in our plane-wave PAW DFT code. Each is under its method's name: the screened hybrid HSE06; DD-r²SCAN, which is r²SCAN with a share of 1/ε∞ = 0.322 of unscreened exact exchange; the middle-range hybrid HISS; or plain r²SCAN, whose gap is too narrow. The cell has 190 sites, on r²SCAN's lattice, with one mean-value k-point and smooth cutoffs centred on 510 eV (HSE06 and HISS) and 540 eV (DD-r²SCAN and r²SCAN). Each charge's start came from a search of many sites, shapes and spins in r²SCAN and HSE06, on an earlier build. HSE06 relaxed those starts. To find two states that a downhill path joins, one charge's structure is then given the other charge and relaxed. Each method relaxed both states at those spins, and followed each along the line through the minima, with closed shells kept unpolarised. Lower electronic states were searched for at both minima's structures, and not at the other points. The points take a looser SCF tolerance than the default, which moved a test's energy by under 0.2 meV. Where the carrier leaves its orbital on the defect, the difference of the two curves is extended as a straight line. Levels have Kumagai and Oba's correction (Phys. Rev. B 89, 195205), and count from that method's own band edges. The ions beyond the cell are added, as a second vibration that a point charge displaces, to the relaxation energies, Huang–Rhys factors, light, barriers and cross-sections. Cross-sections follow Alkauskas, Yan and Van de Walle (Phys. Rev. B 90, 075202), on each method's anharmonic curves. All take HSE06's electron–phonon coupling with the bands within 26 meV of the edge, uncorrected for the cell's charge, and a point charge's Sommerfeld factor at HSE06's harmonic mean mass. That analysis is by our own code. There is no spin–orbit coupling, dispersion term, vibrational entropy or narrowing of the gap by vibrations.", "lab_check": {"result": "This kind missed most of the marks that were set before it was compared with measurements. Only its levels passed. The figures are HSE06's, mostly for Si, Ge and GaN, and no gate oxide or silicon nitride was checked.", "levels": "Passed in HSE06 and DD-r²SCAN, and missed in the other two. 55 of 57 were found, and missed by 0.13 eV on average (10% of the gap), and by up to 0.67. DD-r²SCAN's missed by 0.13, HISS's by 0.18 and r²SCAN's by 0.28. Differences within a host missed by 0.14 eV, which is 90% of their mean size, though those over 0.2 eV had the right sign in 93% of pairs. The only three in oxides (Ga₂O₃ and ZnO) were all about 0.4 eV too shallow (34 to 71% of their depth). HSE06's gaps of GaN and AlN are 8% too narrow, and the other hybrids' 5 to 16% too wide. Oxides' gaps may be further off.", "relaxation_energies": "Missed. 20 were too large by 0.17 eV on average (53% of the measured mean), as an offset and not a factor, and the other hybrids' were larger still. In GaN about 0.07 eV of that comes from how the measured ones are defined. Changes within a host were good to 28%, and those over 0.1 eV had the right sign in 96% of pairs. Ten phonon energies were 37% too low, largely as they leave out the ions beyond the cell.", "light": "Missed. All 16 energies were too low, by 0.45 eV on average (17%; DD-r²SCAN's missed by 12% and HISS's by 11%) and by up to 1.3 in ZnO, though changes over 0.2 eV within a host all had the right sign. Ten widths in GaN were within 11% on average, but their order was unreliable.", "cross_sections": "Missed badly. 30 of 44 got a value. The 16 that release under three times their relaxation energy were off by a median factor of 10, and by up to 10⁵. The other 14 were off by a median factor of about 6,000, and by up to 10¹⁰ or more, nearly all too low, as were all 7 at attractive centres.", "barriers": "Missed. The cross-sections' own had a value for only 11, which missed by 0.02 eV on average, or as much as their size. Of the 16 classical barriers on the curves, 8 were under 0.1 eV, and the rest were 0.12 to 2.3 eV. So a high barrier or a small cross-section here doesn't show that the real capture is slow."}, "known_error": "A random sample, of 69 levels of 25 defects, was repeated in HSE06 in a cell about twice as large, at one k-point. In gaps over 2 eV the levels moved by 0.3% of the gap on average, the relaxation energies by 1.5% of their mean and the barriers by 5% of theirs. In narrower gaps those were 1.3%, 7% and 27%, the last mostly in a few cases. Cross-sections typically moved under twofold, but at worst by over 10⁵ (in Ge). By the later, fuller set of those repeats, about one in nine distances between the minima, and one in seven Huang–Rhys factors, moved by 10% or more. Searching 26 crossings in all coordinates changed their barriers by about 20% of their mean, and lowered 5 by over 0.1 eV. In a small cell, VASP's HSE06 repeated 172 sums of the two relaxation energies to 0.3% of their mean in the wider gaps, and to 0.5% in the narrower. In one more it ended in another electronic state, and was 55% higher. A barrier that rests on an extended curve is rough. Searching 61 defects again, with three times the random moves, found a lower state at 7 of their 183 stable charges (4%).", "definitions": "Q is the mass-weighted distance along the straight line from the higher charge's minimum (x = 0) to the lower's (x = 1). A charge's relaxation energy is its energy at the other's structure above its own minimum. Its phonon energy is from the cell's curvature along Q about that minimum, and its Huang–Rhys factor counts the phonons in its relaxation. A barrier on the curves is the least classical energy at which the two states meet, with the carrier at its band's edge. Tunnelling or a crossing off the line can make a real activation energy far lower, and a repulsive centre's field adds to it. Marcus's is (released − λ)²/4λ, for the mean relaxation energy λ, where the two are within twofold. A capture is inverted if it releases more than the final charge's relaxation energy. Light's energies are vertical ones, between the level and that band's edge. They're given where they lie in the gap and both charges keep the carrier on the defect, and don't show that it glows. A width is at half height, for a Gaussian. It takes one vibration along the line for all those in the cell, and so is narrower than they would give wherever soft and stiff ones both take part. A cross-section is for direct capture by many phonons alone, into one final structure, and is the coefficient over √(3kT/m), with the density-of-states mass. It leaves out capture through excited or hydrogen-like states, other vibrations, Auger capture and light, so a real one can be far larger. The carrier is taken to be in its band, though many oxides trap holes by themselves. A host's atom between the sites, with an empty site beside it, has sometimes just swung aside by about 1 Å, with its bonds whole. A small v is a vacancy.", "notes_with_values_in_HSE06_unless_they_name_another_method": ["Some of these results are doubtful; see the notes after them."], "band_gap_eV": {"HSE06": 8.11, "DD-r²SCAN": 10.15, "HISS": 9.45, "r²SCAN": 7.15}, "level_above_valence_band_eV": {"HSE06": 5.14, "DD-r²SCAN": 6.2, "HISS": 5.76, "r²SCAN": 4.34}, "distance_between_the_minima_u½Å": {"HSE06": 3.15, "DD-r²SCAN": 3.13, "HISS": 3.11, "r²SCAN": 3.22}, "longest_move_of_an_atom_Å": {"HSE06": 0.63, "DD-r²SCAN": 0.63, "HISS": 0.63, "r²SCAN": 0.63}, "part_of_each_relaxation_energy_from_ions_beyond_the_cell_eV": 0.39, "states": [{"charge": -2, "net_spin_μB": 1, "structure_in_HSE06": "One O lies between the sites, with 1 C at 1.15 Å, 6 O at 2.15 to 2.42 Å and 2 Al at 2.40 to 2.68 Å. One C lies 0.80 Å from a 6-fold site of Al, with 2 O at 1.15 to 1.34 Å. Those two atoms are 1.15 Å apart.", "relaxation_energy_eV": {"HSE06": 2.61, "DD-r²SCAN": 2.99, "HISS": 3.06, "r²SCAN": 2.19}, "phonon_energy_meV": {"HSE06": 112, "DD-r²SCAN": 120, "HISS": 123, "r²SCAN": 102}, "Huang_Rhys_factor": {"HSE06": 23.0, "DD-r²SCAN": 25.0, "HISS": 25.0, "r²SCAN": 21.0}}, {"charge": -3, "net_spin_μB": 0, "structure_in_HSE06": "One O lies between the sites, with 1 C at 1.13 Å, 1 Al at 2.08 Å and 6 O at 2.27 to 2.28 Å. One C lies 0.52 Å from a 6-fold site of Al, with 1 O at 1.13 Å. Those two atoms are 1.13 Å apart.", "relaxation_energy_eV": {"HSE06": 2.53, "DD-r²SCAN": 2.72, "HISS": 2.68, "r²SCAN": 2.57}, "phonon_energy_meV": {"HSE06": 66, "DD-r²SCAN": 70, "HISS": 70, "r²SCAN": 64}, "Huang_Rhys_factor": {"HSE06": 36.0, "DD-r²SCAN": 37.0, "HISS": 36.0, "r²SCAN": 38.0}}], "electron_capture": {"reaction": "C_Al–O_i(-2) + e⁻ → C_Al–O_i(-3)", "centre": "repulsive", "energy_released_eV": {"HSE06": 2.98, "DD-r²SCAN": 3.95, "HISS": 3.69, "r²SCAN": 2.81}, "barrier_on_the_curves_eV": {"HSE06": 0.06, "r²SCAN": 0.02}, "Marcus's_barrier_eV": {"HSE06": 0.02, "DD-r²SCAN": 0.11, "HISS": 0.06, "r²SCAN": 0.02}, "emitted_light_eV": {"HSE06": 0.44, "DD-r²SCAN": 1.24, "HISS": 1.01, "r²SCAN": 0.24}, "its_width_at_0_K_eV": {"DD-r²SCAN": 0.73, "HISS": 0.72}, "absorbed_light_that_frees_the_carrier_eV": {"HSE06": 5.59, "DD-r²SCAN": 6.94, "HISS": 6.75, "r²SCAN": 5.01}, "direct_multiphonon_cross_section_at_300_K_cm²": {"HSE06": 4.6e-19, "DD-r²SCAN": 3.3e-21, "HISS": 1.9e-20, "r²SCAN": 9.5e-19}, "its_range_among_the_hybrids_in_decades": 2.1, "in_HSE06": {"coupling_eV_per_u½Å": 0.023, "coupling_taken_at": "C_Al–O_i(-3)", "Sommerfeld_factor_at_300_K": 0.00023, "coefficient_at_300_K_cm³_per_s": 8.7e-12, "cross_section_cm²": {"150 K": 3.6e-20, "450 K": 1.5e-18}, "its_activation_energy_near_300_K_eV": 0.08}}, "hole_capture": {"reaction": "C_Al–O_i(-3) + h⁺ → C_Al–O_i(-2)", "centre": "attractive", "energy_released_eV": {"HSE06": 5.14, "DD-r²SCAN": 6.2, "HISS": 5.76, "r²SCAN": 4.34}, "barrier_on_the_curves_eV": {"HSE06": "not found, as the level stops moving", "DD-r²SCAN": "not found, as the level stops moving", "HISS": "not found, as the level stops moving", "r²SCAN": "not found, as the level stops moving"}, "Marcus's_barrier_eV": {"HSE06": 0.64, "DD-r²SCAN": 0.98, "HISS": 0.73, "r²SCAN": 0.4}, "emitted_light_eV": {"HSE06": 2.53, "DD-r²SCAN": 3.21, "HISS": 2.69, "r²SCAN": 2.15}, "its_width_at_0_K_eV": {"HSE06": 0.53, "DD-r²SCAN": 0.54, "HISS": 0.54, "r²SCAN": 0.52}, "absorbed_light_that_frees_the_carrier_eV": {"HSE06": 7.67, "DD-r²SCAN": 8.91, "HISS": 8.44, "r²SCAN": 6.91}, "no_cross_section": "The curves give none."}, "agreement_between_methods": {"the_level_lies": {"in the gap's upper half": "HSE06, DD-r²SCAN, HISS and r²SCAN"}, "the_electron's_capture_is": {"inverted": "HSE06, DD-r²SCAN, HISS and r²SCAN"}, "the_hole's_capture_is": {"inverted": "HSE06, DD-r²SCAN, HISS and r²SCAN"}, "range_of_λ_among_the_hybrids_as_percent_of_its_mean": 11}, "atoms_in_HSE06": {"orbital_that_takes_the_carrier": "By Löwdin's projections at x = 0.5 and one k-point, which can make like atoms differ, it has 50% on C1 (mostly s), 20% on O2 (mostly p), 7% on O6 (mostly p), 6% on O1 (mostly p) and 5% on O7 (mostly p), and 1% on the half of the atoms that is furthest from the defect.", "bonds_and_near_distances_that_change_most_Å_from_-2_to_-3": ["O2–C1 1.342 → 2.143", "Al1–O1 2.398 → 2.084", "O2–Al4 2.040 → 1.841", "O2–Al2 1.967 → 1.814", "Al3–O2 1.911 → 1.764", "Al2–O8 2.060 → 2.193"], "columns": "atom | place at x = 0, in Å from the defect's middle | move to x = 1, in Å | moments at x = 0 and 1, in μB | Bader charges likewise", "nearest_atoms": ["O1 | 0.19 -0.32 0.44 | -0.04 0.10 0.28 | 0.13 0.00 | -1.24 -1.41", "C1 | -0.19 0.32 -0.44 | 0.34 -0.54 0.03 | 0.52 0.00 | 1.69 1.23", "O2 | -0.78 1.50 -0.18 | -0.03 0.18 0.07 | 0.11 0.00 | -1.50 -1.68", "O3 | 2.28 -0.33 -0.10 | -0.02 0.00 0.00 | 0.00 0.00 | -1.69 -1.68", "O4 | -1.05 -2.01 -0.11 | 0.04 0.02 0.01 | 0.00 0.00 | -1.70 -1.68", "O5 | 0.92 -1.76 2.12 | 0.02 -0.03 0.02 | 0.00 0.00 | -1.72 -1.71", "O6 | -1.43 -0.23 -2.38 | -0.01 -0.01 -0.05 | 0.08 0.00 | -1.67 -1.70", "O7 | 0.90 1.18 -2.38 | 0.01 -0.01 -0.05 | 0.06 0.00 | -1.67 -1.70", "Al1 | 0.15 -0.24 2.84 | 0.00 0.02 -0.03 | 0.01 0.00 | 2.59 2.59", "Al2 | 0.18 2.57 -1.53 | -0.04 -0.15 0.07 | 0.01 0.00 | 2.59 2.59", "Al3 | -2.37 1.16 0.82 | 0.09 0.03 -0.07 | 0.01 0.00 | 2.59 2.59", "Al4 | 0.16 2.61 1.25 | -0.06 0.00 -0.06 | 0.01 0.00 | 2.58 2.58", "O8 | -0.57 3.84 -0.09 | 0.01 0.13 0.01 | 0.00 0.00 | -1.72 -1.72"]}, "curves_in_HSE06": {"columns": "x | Q in u½Å | the cell's energy in eV above its own minimum, of C_Al–O_i(-2) | of C_Al–O_i(-3). Brackets mark a point that the curve leaves out, as one charge's electrons are changing their state there or before it, and a dash one that wasn't obtained.", "points": ["-0.33 | -1.04 | 2.655 | 6.087", "-0.26 | -0.82 | 1.442 | 4.644", "-0.18 | -0.57 | 0.625 | 3.550", "-0.13 | -0.40 | 0.272 | 2.975", "0.00 | 0.00 | 0.000 | 2.137", "0.17 | 0.53 | 0.287 | 1.541", "0.33 | 1.05 | 0.847 | 1.148", "0.50 | 1.58 | 1.381 | 0.791", "0.67 | 2.10 | 1.760 | 0.435", "0.83 | 2.63 | 1.998 | 0.131", "1.00 | 3.15 | 2.216 | 0.000", "1.18 | 3.72 | 2.608 | 0.195", "1.31 | 4.14 | 3.088 | 0.610", "1.47 | 4.62 | 3.906 | 1.393", "1.64 | 5.16 | (5.112) | 2.575"]}, "host_crystal": {"primitive_cell_Å": ["-4.7596 0.0000 0.0000", "2.3798 -4.1219 0.0000", "-2.3798 1.3740 4.3321"], "supercell_matrix": [[-2, -3, -1], [0, 2, -1], [3, 0, -1]], "nearest_image_Å": 12.7, "means_over_directions_in_r²SCAN": {"optical_permittivity": 3.1, "static_permittivity": 10.1, "mean_longitudinal_optical_phonon_meV": 108}, "masses_of_one_band_and_valley_in_HSE06": {"electron": {"density_of_states": 0.38, "harmonic_mean": 0.38}, "hole": {"density_of_states": 2.1, "harmonic_mean": 0.9}}}, "notes_on_the_results": {"notes_with_values_in_HSE06_unless_they_name_another_method": ["C_Al–O_i(-2) is never the lowest charge (a negative U), by at least 0.70 eV: -1 and -3 are equal at 5.43 eV from the valence band's edge.", "This C_Al–O_i(-3) lies 0.41 eV above the lowest that was found at that charge, and so is metastable. The level between the two charges' lowest states is at 4.73 eV from the valence band's edge.", "In HSE06, DD-r²SCAN, HISS and r²SCAN the level stops moving along the line before it reaches the valence band. An excited state, which an extended curve may follow, or other motions could still take it there, so this doesn't show that holes are captured slowly.", "In HSE06, DD-r²SCAN, HISS and r²SCAN an atom moves by over 0.6 Å, so one straight vibration describes the change only roughly."]}, "run_times": ["HSE06 relaxation and search for lower electronic states in our DFT code, 4 runs (191 atoms): 18 to 32 s each on one H100.", "HSE06 in our DFT code: both charges' relaxations, the points of both curves, and the searches for lower electronic states (191 atoms): 219 s on one H100.", "HSE06 relaxation of the perfect supercell, and band edges in the primitive cell, in our DFT code (190 atoms): 22 s on one H200.", "HSE06 electron–phonon couplings with the band edges in our DFT code (191 atoms): 109 s on one H100.", "DD-r²SCAN in our DFT code: both charges' relaxations, the points of both curves, and the searches for lower electronic states (191 atoms): 247 s on one H100.", "DD-r²SCAN relaxation of the perfect supercell, and band edges in the primitive cell, in our DFT code (190 atoms): 14 s on one H200.", "HISS in our DFT code: both charges' relaxations, the points of both curves, and the searches for lower electronic states (191 atoms): 343 s on one H100.", "HISS relaxation of the perfect supercell, and band edges in the primitive cell, in our DFT code (190 atoms): 28 s on one H200.", "r²SCAN in our DFT code: both charges' relaxations, the points of both curves, and the searches for lower electronic states (191 atoms): 745 s on 32 vCPUs (AMD EPYC 9755).", "r²SCAN relaxation of the perfect supercell, and band edges in the primitive cell, in our DFT code (190 atoms): 12 s on 32 vCPUs (AMD EPYC)."]}